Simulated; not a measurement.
{"formula": "Ba2GaGe", "space_group": "Amm2", "property": "relaxed structure and formation energy", "method": {"name": "r²SCAN", "program": "dft", "known_error": "On alloys and other crystals with few anions or none in our tests, it missed measured formation enthalpies by 0.05 eV per atom and volumes by 1.5% on average. Its competing phases and elements may have used any of our builds. Put on one zero, their energies agreed within 0.13 meV per atom in nine of ten, but about one magnetic run in fifty ended in another state."}, "notes": ["A learned potential took the relaxation's first steps, and DFT finished it. No distortion of lower symmetry was looked for, except any that an order of spins or orbitals brings, so the crystal may be unstable against one.", "The hull is built from a list of measured and predicted phases of these elements, in the same method. Most of those were relaxed by a learned potential and then loosely by DFT, which in a few left the potential's cell as it was.", "The states at the Fermi level are averaged over about 0.1 eV.", "A label such as Ba1 counts that element's sites, in the structure's order.", "The formation energy is relative to bcc Ba, α-Ga and diamond Ge.", "Our list of phases has no other structure of this formula, so none was compared."], "caution": "Some of these results are doubtful; see the notes after them.", "structure": {"cell": {"a": 4.371, "b": 5.004, "c": 12.547}, "sites": [["Ba", "2a", 0, 0, 0], ["Ba", "2b", 0.5, 0, 0.277], ["Ga", "2a", 0, 0, 0.6984], ["Ge", "2b", 0.5, 0, 0.5768]], "relaxed_in": "r²SCAN", "before_relaxation": {"source": "a calculated one from the Open Quantum Materials Database", "space_group": "Amm2", "cell": {"a": 4.395, "b": 5.01, "c": 12.589}, "sites": [["Ba", "2a", 0, 0, 0], ["Ba", "2b", 0.5, 0, 0.282], ["Ga", "2a", 0, 0, 0.6998], ["Ge", "2b", 0.5, 0, 0.5782]]}}, "values": {"formation_energy_eV_per_atom": -0.612, "energy_above_hull_meV_per_atom": 33, "cohesive_energy_eV_per_atom": 3.31, "band_gap_eV": 0.0, "states_at_fermi_level_per_eV_per_atom": 0.4, "unenhanced_sommerfeld_coefficient_mJ_per_K2_per_mol_of_atoms": 0.94, "density_g_per_cm3": 5.05, "volume_Å3_per_atom": 34.31, "magnetic_order": "ferromagnetic", "kind_of_order_is_decided_in_this_method": false, "net_moment_μB_per_formula_unit": 0.62, "dimensions_of_bonding": 3, "is_polar": true, "nearest_neighbours_Å": {"Ga–Ge": 2.67, "Ba–Ge": 3.46, "Ba–Ga": 3.47}, "neighbours": {"Ba1": "4 Ge at 3.46 Å, 3 Ga (2 at 3.53 and 1 at 3.78 Å) and 8 Ba (2 at 4.11, 4 at 4.34 and 2 at 4.37 Å)", "Ba2": "4 Ga at 3.47 Å, 3 Ge (2 at 3.54 and 1 at 3.76 Å) and 8 Ba (2 at 4.11, 4 at 4.34 and 2 at 4.37 Å)", "Ga": "2 Ge at 2.67 Å (110° apart) and 7 Ba (4 at 3.47, 2 at 3.53 and 1 at 3.78 Å)", "Ge": "2 Ga at 2.67 Å (110° apart) and 7 Ba (4 at 3.46, 2 at 3.54 and 1 at 3.76 Å)"}, "lowest_mixture_of_other_formulas": [{"formula": "Ba3Ga2Ge2", "space_group": "Immm", "share_of_atoms": 0.438, "formation_energy_eV_per_atom": -0.68, "structure_is_by_analogy": true}, {"formula": "Ba2Ge", "space_group": "Pnma", "share_of_atoms": 0.375, "formation_energy_eV_per_atom": -0.64, "structure_is_from": "the Materials Project"}, {"formula": "BaGa2", "space_group": "P6/mmm", "share_of_atoms": 0.188, "formation_energy_eV_per_atom": -0.577, "structure_is_from": "the Materials Project"}], "energy_above_that_mixture_meV_per_atom": 33}, "notes_on_the_results": {"notes": ["The relaxed crystal is itself among the listed phases, one from OQMD.", "The magnetic order is undecided, since no order with opposed spins was tried. DFT often gives a metal weak moments that the real one lacks, so this one's may not be real."]}, "run_times": {"relaxation_and_ground_state": ["r²SCAN single point, 4 runs (4 atoms): from 5 s (216 k-points, light settings) to 11 s (216 k-points, spin-polarised, light settings) on 4 vCPUs (AMD EPYC), summing to 34 s.", "r²SCAN relaxation, 3 runs (4 atoms): from 15 s (270 k-points, spin-polarised, 6 steps) to 49 s (1,600 k-points, spin-polarised, 5 steps) on 16 vCPUs (AMD EPYC), summing to 82 s.", "r²SCAN relaxation (4 atoms, 270 k-points, 5 steps): 18 s on 4 vCPUs (AMD EPYC).", "r²SCAN single point with band energies (4 atoms, 1,600 k-points, bands at 257 k-points, spin-polarised): 24 s on 16 vCPUs (AMD EPYC).", "Together these used 32 vCPU-minutes."]}}